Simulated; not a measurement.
{"formula": "C17H17BrN2", "space_group": "P-1", "property": "band gap", "method": {"name": "HSE06, without phonons or spin–orbit coupling, but for the values that name the coupling", "program": "dft", "known_error": "In our tests on crystals of molecules or rare-gas atoms, HSE06's gap was 2 to 4.6 eV narrower than our G₀W₀'s and 3.8 narrower than one measured band gap, though 0.3 above one edge of absorption."}, "notes": ["HSE06's band edges were sought on its k-mesh, at points where the ground state's bands lie at or near their edges, and where its own levels pointed to a narrower gap. So a place that symmetry doesn't fix is usually taken from those bands, and is only rough.", "Coordinates of k are in the reciprocal axes of the conventional cell."], "structure": {"cell": {"a": 6.95, "b": 9.215, "c": 11.274, "alpha": 76.17, "beta": 73.39, "gamma": 86.02}, "sites": [["C", "2i", 0.0055, 0.0031, 0.1555], ["C", "2i", 0.054, 0.3764, 0.2573], ["C", "2i", 0.0677, 0.0608, 0.6172], ["C", "2i", 0.0574, 0.9271, 0.2644], ["C", "2i", 0.0814, 0.4573, 0.3413], ["C", "2i", 0.1186, 0.4324, 0.1263], ["C", "2i", 0.1695, 0.9125, 0.8368], ["C", "2i", 0.1689, 0.5971, 0.2899], ["C", "2i", 0.212, 0.5717, 0.0748], ["C", "2i", 0.2401, 0.973, 0.6076], ["C", "2i", 0.2314, 0.6545, 0.1584], ["C", "2i", 0.2515, 0.8386, 0.2552], ["C", "2i", 0.2897, 0.9006, 0.718], ["C", "2i", 0.358, 0.3293, 0.8209], ["C", "2i", 0.3925, 0.6469, 0.4056], ["C", "2i", 0.3997, 0.3063, 0.6855], ["C", "2i", 0.4533, 0.2141, 0.9102], ["H", "2i", -0.0165, 0.2675, 0.2947], ["H", "2i", 0.0309, 0.1213, 0.5315], ["H", "2i", 0.0356, 0.4103, 0.4431], ["H", "2i", 0.0957, 0.3671, 0.0634], ["H", "2i", 0.1035, 0.9945, 0.0638], ["H", "2i", 0.2113, 0.8575, 0.9223], ["H", "2i", 0.1952, 0.3229, 0.8637], ["H", "2i", 0.2685, 0.6122, -0.0273], ["H", "2i", 0.3344, 0.9625, 0.5153], ["H", "2i", 0.2892, 0.3704, 0.6416], ["H", "2i", 0.3641, 0.9071, 0.2665], ["H", "2i", 0.3736, 0.6866, 0.4925], ["H", "2i", 0.3709, 0.1895, 0.6906], ["H", "2i", 0.3824, 0.5251, 0.4338], ["H", "2i", 0.402, 0.4423, 0.8178], ["H", "2i", 0.3963, 0.1021, 0.9225], ["H", "2i", 0.4119, 0.2399, 1.0041], ["N", "2i", 0.2188, 0.698, 0.3543], ["N", "2i", 0.3248, 0.7962, 0.1312], ["Br", "2i", 0.4732, 0.2183, 0.2915]], "relaxed_in": "r²SCAN+rVV10", "starting_structure": "a measured one from the Crystallography Open Database"}, "values": {"band_gap_eV": 4.24, "gap_type": "indirect", "valence_top_at": "zone-boundary point k = (0.5, 0, 0)", "conduction_bottom_at": "near k = (0.05, 0.55, 0.33)", "least_direct_gap_eV": 4.32, "least_direct_gap_at": "near k = (0, 0.5, 0.33)", "band_gap_with_spin_orbit_eV": 4.24}, "ground_state": {"method": "r²SCAN+rVV10", "program": "dft", "energy_above_hull_meV_per_atom": 213, "band_gap_eV": 3.37, "magnetic_order": "none"}, "notes_on_the_results": {"notes": ["Spin–orbit coupling doesn't change the gap in r²SCAN on this structure, and so is taken not to change HSE06's."]}, "run_times": {"this_property": ["HSE06 single point with band energies (74 atoms, 12 k-points, bands at 8 k-points): 44 s on 32 vCPUs (Intel Xeon).", "r²SCAN single point, 2 runs (74 atoms): 9 s (18 k-points) and 34 s (60 k-points) on 16 vCPUs (Intel Xeon).", "r²SCAN single point with band energies, 3 runs (74 atoms, 18 k-points): from 15 s (bands at 15 k-points) to 60 s (bands at 87 k-points) on 16 vCPUs (Intel Xeon), summing to 1.7 min.", "r²SCAN+SOC single point with band energies (74 atoms, 18 k-points, with a search for the band edges over many further k-points): 23 s on 16 vCPUs (AMD EPYC).", "Together these used 69 vCPU-minutes.", "Of these, the runs added for a study of the band edges with spin–orbit coupling (methods run: r²SCAN, r²SCAN+SOC) used 45 vCPU-minutes.", "A calculation may also rest on runs that weren't added for it."]}}